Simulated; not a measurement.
{"formula": "Hf2ZrO", "space_group": "Cc", "property": "relaxed structure and formation energy", "method": {"name": "r²SCAN", "program": "dft", "known_error": "On compounds other than oxides and halides in our tests, it missed measured formation enthalpies by 0.06 eV per atom and volumes by 1.6% on average. Its competing phases and elements may have used one too. Put on one zero, their energies agreed within 0.13 meV per atom in nine of ten, but about one magnetic run in fifty ended in another state."}, "notes": ["A learned potential took the relaxation's first steps, and DFT finished it. No distortion of lower symmetry was looked for, except any that an order of spins or orbitals brings, so the crystal may be unstable against one.", "The values with spin–orbit coupling rest on a further run, with no atom moved. All the others leave it out.", "The hull is built from a list of measured and predicted phases of these elements, in the same method. Most of those were relaxed by a learned potential and then loosely by DFT, which in a few left the potential's cell as it was.", "In our tests the cohesive energies of 22 transition metals missed by 0.4 eV per atom on average, and a compound carries its elements' errors in proportion.", "The states at the Fermi level are averaged over about 0.1 eV.", "A label such as Hf1 counts that element's sites, in the structure's order.", "The formation energy is relative to hcp Hf, ω-Zr (lower in r²SCAN than its usual form) and O₂ molecules."], "values": {"formation_energy_eV_per_atom": -1.479, "energy_above_hull_meV_per_atom": 6, "cohesive_energy_eV_per_atom": 6.79, "band_gap_eV": 0.0, "states_at_fermi_level_per_eV_per_atom": 0.27, "unenhanced_sommerfeld_coefficient_mJ_per_K2_per_mol_of_atoms": 0.64, "density_g_per_cm3": 11.06, "volume_Å3_per_atom": 17.43, "magnetic_order": "none", "formation_energy_with_spin_orbit_eV_per_atom": -1.477, "band_gap_with_spin_orbit_eV": 0.0, "states_at_fermi_level_with_spin_orbit_per_eV_per_atom": 0.27, "dimensions_of_bonding": 3, "is_polar": true, "nearest_neighbours_Å": {"Hf–O": 2.24, "Zr–O": 2.27}, "neighbours": {"Hf1": "2 O at 2.24 Å (133° apart), 7 Hf at 3.15 to 3.31 Å and 5 Zr at 3.18 to 3.28 Å", "Hf2": "2 O at 2.24 Å (133° apart), 7 Hf at 3.15 to 3.31 Å and 5 Zr (2 at 3.16, 2 at 3.21 and 1 at 3.29 Å)", "Zr": "2 O at 2.27 Å (132° apart), 10 Hf at 3.16 to 3.29 Å and 2 Zr at 3.17 Å", "O": "4 Hf at 2.24 Å and 2 Zr at 2.27 Å [OHf₄Zr₂ octahedron]"}, "lowest_mixture_of_other_formulas": [{"formula": "Hf6O", "space_group": "P-31c", "share_of_atoms": 0.557, "formation_energy_eV_per_atom": -0.865, "structure_is_by_analogy": true}, {"formula": "Zr2O", "space_group": "P-31m", "share_of_atoms": 0.375, "formation_energy_eV_per_atom": -1.985, "structure_is_from": "OQMD"}, {"formula": "HfO2", "space_group": "P2_1/c", "share_of_atoms": 0.068, "formation_energy_eV_per_atom": -3.802, "structure_is_from": "the Materials Project"}], "energy_above_that_mixture_meV_per_atom": 6}, "structure": {"cell": {"a": 9.683, "b": 5.613, "c": 6.069, "beta": 122.3}, "sites": [["Hf", "4a", 0, 0.0801, 0], ["Hf", "4a", 0.1707, 0.4093, 0.5005], ["Zr", "4a", 0.3397, 0.0821, 0.0016], ["O", "4a", 0.4216, 0.2531, 0.7506]], "relaxed_in": "r²SCAN", "before_relaxation": {"source": "a calculated one from the Alexandria database", "space_group": "Cc", "cell": {"a": 9.705, "b": 5.628, "c": 6.105, "beta": 122.32}, "sites": [["Hf", "4a", 0, 0.0807, 0], ["Hf", "4a", 0.1701, 0.4094, 0.5005], ["Zr", "4a", 0.3382, 0.0829, 0.0011], ["O", "4a", 0.422, 0.2556, 0.7505]]}}, "notes_on_the_results": {"notes": ["Learned potentials relaxed some other structures of this formula and put them higher, and DFT didn't calculate them. The nearest is in space group Cmmm, and is estimated to lie about 60 meV per atom higher.", "The relaxed crystal is itself among the listed phases, one from Alexandria.", "No lower state came from starting with parallel spins.", "It has no gap, as the valence and conduction bands overlap, by at least 0.57 eV.", "With spin–orbit coupling it has no gap, as the valence and conduction bands overlap by at least 0.50 eV. Without it there is none, as they overlap by at least 0.57 eV. The two overlaps come from different k-points, so a change in them needn't all be the coupling's."]}, "run_times": {"relaxation_and_ground_state": ["The learned potential PET-MAD, first guess at the structure, which DFT may not use (8 atoms): 11 s on 4 vCPUs (Intel Xeon).", "r²SCAN single point, 3 runs (8 atoms, spin-polarised): from 14 s (4×4×4 k-mesh) to 36 s (240 k-points, light settings) on 4 vCPUs, summing to 79 s.", "r²SCAN single point, 2 runs (8 atoms): 9 s (240 k-points, light settings) and 11 s (648 k-points) on 16 vCPUs.", "r²SCAN relaxation (8 atoms, 288 k-points, 5 steps): 69 s on 4 vCPUs (Intel Xeon Platinum 8375C).", "r²SCAN single point with band energies, 3 runs (8 atoms, 336 k-points): from 32 s (bands at 37 k-points) to 86 s (bands at 429 k-points) on 4 vCPUs (Intel Xeon), summing to 2.6 min.", "r²SCAN single point with band energies (8 atoms, 336 k-points, bands at 1,482 k-points): 37 s on 16 vCPUs (AMD EPYC).", "r²SCAN single point with density of states (8 atoms, 135 k-points, 1,080-point k-mesh for the density of states): 23 s on 4 vCPUs (AMD EPYC 9R45).", "r²SCAN+SOC single point with density of states (8 atoms, 135 k-points, 1,080-point k-mesh for the density of states): 61 s on 16 vCPUs (Intel Xeon).", "r²SCAN+SOC single point with band energies (8 atoms, 135 k-points, bands at 12 k-points): 45 s on 4 vCPUs (Intel Xeon 6975P-C).", "Together these used 57 vCPU-minutes."]}}